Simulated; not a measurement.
{"formula": "BaMo4O8(PO4)2", "space_group": "I-42m", "property": "point defect", "of": {"defect": "Ba vacancy"}, "method": {"name": "r²SCAN supercell at one k-point, searched from several starting structures in PBEsol, corrected for its size, and set against HSE06's band edges", "program": "VASP 6.6.1, with our DFT code for the band edges and the permittivity, and pydefect 0.10.1 for the correction"}, "notes": ["Charges from +4 to −2 were calculated, in a supercell of 92 atoms whose images lie 10.6 Å apart. There, at one mean-value k-point, away from Γ, VASP relaxed 37 defect structures with PBEsol, and then, with r²SCAN, the best at each charge that the defect held. A relaxation stops, often at its first step in the second functional, once it is predicted to gain under 4 meV more in the first or 8 meV in the second, and that gain is counted. One that runs out of steps may have up to 50 meV left. The size correction (after Kumagai and Oba) uses a static permittivity of 7.6 to 9.0 by axis.", "The remaining notes are on the crystal's structure and ground state.", "The gap in r²SCAN is typically 20 to 30% too narrow, by our tests."], "caution": "Some of these results are doubtful; see the notes after them.", "values": {"stable_charges": null, "transition_levels": null, "formation_energy_with_fermi_level_at_valence_band_top_eV": null, "formation_energy_with_fermi_level_in_mid_gap_eV": null}, "structure": {"cell": {"a": 7.475, "c": 11.254}, "sites": [["Ba", "2a", 0, 0, 0], ["Mo", "8i", 0.1219, 0.1219, 0.3697], ["P", "4c", 0, 0.5, 0], ["O", "8i", 0.1291, 0.1291, 0.5865], ["O", "8i", 0.1411, 0.1411, 0.2211], ["O", "16j", 0.1144, 0.3744, 0.9222]], "relaxed_in": "r²SCAN", "starting_structure": "a measured one from the Crystallography Open Database"}, "ground_state": {"method": "r²SCAN", "program": "our DFT code", "energy_above_hull_meV_per_atom": 0, "magnetic_order": "none"}, "notes_on_the_results": {"notes": ["The band edges are HSE06's, by our DFT code, 3.2 eV apart. Aligned by the mean electrostatic potential, HSE06's valence-band top lies 0.63 eV below r²SCAN's, and its conduction-band bottom 0.26 eV above r²SCAN's, whose gap is 2.32 eV with the supercell's settings. Unless it is said below, a deep level stays put while those edges move, so its depth changes by that edge's shift.", "The defect's levels aren't settled, since at a charge of 0 a run didn't finish or didn't settle.", "The study goes on without counting those runs of the defect, so none of the numbers below is settled. As the Fermi level rises through the gap, the defect's charge goes from 0 to −1, then −2. (0/−1) isn't settled: at a charge of 0, a state that holds its hole may be missing. (−1/−2) lies 2.12 eV above the valence-band top and 1.09 eV below the conduction-band bottom: its hole traps itself on and around one Mo (one with 6 O neighbours). That comes from the closed shell's own orbital, counted from the band edge, which avoids the self-interaction that spreads such a carrier. This level moves with that edge, so HSE06's shift is no part of its depth. It isn't known whether the defect can turn positive.", "At a charge of −2, its 12 nearest O (at first 2.90 to 3.05 Å away) move about 0.1 Å outwards. At a charge of −1 the defect has the trapped hole. 36% of its orbital is on one Mo, with 36% on another Mo nearby. The first Mo's 6 bonds to O, of 1.69 to 2.43 Å, shorten by between 0.00 and 0.07 Å.", "Formation energy, not settled: 1.32 eV with the Fermi level in mid-gap (2.67 eV or less at the valence-band top and −1.38 eV at the conduction-band bottom), under the conditions of growth that favour the defect most, with a chemical potential, counted from the element at 0 K, of −6.37 eV for Ba, in equilibrium with solid Mo₄O₁₁ from OQMD, solid Mo₃O₆(P₂O₇) (structure by analogy) and solid BaMo₂O₃(PO₄)(P₂O₇) from Alexandria. Under the conditions that favour it least, it costs 0.37 eV more. Where the energy is below zero, the defect would form until it had moved the Fermi level.", "At a charge of −1 the defect can capture an electron from the conduction-band bottom, which frees 1.09 eV. Its luminescence isn't settled, since its levels aren't, so these numbers are only for information. The atoms then move, by 1.7 amu^½ Å in mass-weighted distance, and give 0.85 eV to phonons, so the emission peaks at 0.24 eV. Of that relaxation, 0.16 eV is the correction for the cell's size, mostly for the ions' polarisation beyond it. The motion and its forces are only those within the cell. By the forces that set off that motion, the phonons' mean energy is 75 meV, and so the Huang–Rhys factor is 11. That makes the band 0.59 eV wide at half its height in the cold, and 0.63 eV at 300 K. The two states' parabolas cross 0.02 eV up, which is the classical barrier to capture without light. Any error in HSE06's gap passes into these energies.", "At a charge of +2 and 0 at least one starting structure didn't settle, or rearranged the whole cell, and is left out. At a charge of 0 or above, the vacancy's holes can bond the anions around it in many ways. So further starting structures brought those anions together, or moved one towards the empty site. The most promising new structures, if any, were also relaxed in r²SCAN, and count where it finds them clearly lower. A still lower one isn't ruled out.", "These further numbers aren't settled. States at a charge of +3, +1 and 0 aren't counted, since this method can't put a further, loosely held hole on the same footing as the trapped first one. If they are counted, then by r²SCAN's own states, at +4, +3, +2, +1, 0, −1 and −2, without the trapped one, (+3/+1) lies 0.53 eV above the valence-band top, (+1/0) lies 0.93 eV above the valence-band top and (0/−1) lies 1.34 eV above the valence-band top."], "on_the_method": {"known_error": "This sort of defect wasn't checked systematically, but donors' levels deeper than 0.1 eV were 0.4 eV from measured ones on average, and anion vacancies' 0.6 eV; formation energies were 0.5 eV off for Schottky and Frenkel pairs, nearly all in halides, and a like calculation of neutral oxygen vacancies was 0.8 eV off."}}, "run_times": {"this_property": ["Our DFT code, r²SCAN single point (23 atoms, 3×3×3 k-mesh): 10 s on 4 vCPUs (AMD EPYC).", "Our DFT code, HSE06 single point with band energies (23 atoms, 3×3×3 k-mesh, bands at 5 k-points): 2.1 min on 16 vCPUs (AMD EPYC).", "Our DFT code, r²SCAN single point with band energies (23 atoms, 75 k-points, bands at 4 k-points): 17 s on 4 vCPUs (AMD EPYC).", "Our DFT code, r²SCAN DFPT Γ-point phonons, permittivity and Born charges with their ground state (23 atoms, 75 k-points, further k-points of its own for the field's response): 71 s on 16 vCPUs (AMD EPYC).", "pydefect, finite-size charge corrections, 39 runs: 2 to 6 s each on 4 vCPUs, summing to 1.9 min.", "Its runs, timed or not, include those on the perfect crystal, and any on an element, but not those behind its hull of competing phases."]}}